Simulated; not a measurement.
{"formula": "C14H10Cl2N2", "space_group": "P2_1/c", "property": "Bader charges", "method": {"name": "r²SCAN+rVV10, with Bader's analysis of the density", "program": "our DFT code", "known_error": "In our tests on over 100 crystals, our DFT code's and VASP's mean charges of an element differed by 0.01 e in the median, and by about 0.3 e at most, in perchlorates, where our DFT code's match a calculation with all the electrons."}, "notes": ["Sites are numbered by element in the order of the structure's list, and are given only where an element's atoms differ by 0.05 e or more.", "A Bader charge is not an oxidation state: in a salt it's usually smaller, and in an alloy it also counts how the atoms share the space.", "Our own script averages the atoms' charges, and gives any maximum of the density on a bond between two like atoms of a non-metal or metalloid to those atoms.", "The remaining notes are on the crystal's structure and ground state.", "In a crystal of molecules, the gap in r²SCAN+rVV10 was typically 35 to 45% narrower than by G₀W₀ in our tests."], "structure": {"cell": {"a": 3.769, "b": 13.37, "c": 11.616, "beta": 92.89}, "sites": [["C", "4e", 0.0212, 0.1472, 0.1214], ["C", "4e", 0.0222, 0.2442, 0.0804], ["C", "4e", 0.1673, 0.1262, 0.2311], ["C", "4e", 0.1698, 0.1773, 0.6473], ["C", "4e", 0.1707, 0.0757, 0.6036], ["C", "4e", 0.316, 0.2019, 0.2996], ["C", "4e", 0.3158, 0.2012, 0.7575], ["H", "4e", 0.0895, 0.7384, 1.0049], ["H", "4e", 0.095, 0.5878, 0.4316], ["H", "4e", 0.1655, 0.0505, 0.264], ["H", "4e", 0.3361, 0.02, 0.649], ["H", "4e", 0.4309, 0.1852, 0.3848], ["N", "4e", 0.0216, 0.55, 0.9865], ["Cl", "4e", 0.4932, 0.1078, 0.8477]], "relaxed_in": "r²SCAN+rVV10", "starting_structure": "a measured one from the Crystallography Open Database"}, "values": {"mean_charges_e": {"C": 0.1, "H": 0.07, "N": -0.83, "Cl": -0.26}, "charges_of_unlike_sites_e": {"C1": -0.01, "C2": -0.02, "C3": -0.02, "C4": 0.02, "C5": 0.68, "C6": 0.02, "C7": 0.03}, "mean_basin_volumes_Å3": {"C": 10.2, "H": 6.1, "N": 14.8, "Cl": 29.0}}, "ground_state": {"method": "r²SCAN+rVV10", "program": "our DFT code", "energy_above_hull_meV_per_atom": 355, "magnetic_order": "none"}, "notes_on_the_results": {"notes": ["The remaining notes are on the crystal's structure and ground state.", "Its volume ends 9% smaller than in the measured structure from which it began. The calculation leaves out thermal and zero-point expansion."]}, "run_times": {"this_property": ["Our DFT code, r²SCAN+rVV10 single point with Bader charges (56 atoms, 90 k-points): 43 s on 16 vCPUs (Intel Xeon)."]}}